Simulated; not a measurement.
{"formula": "CsPbVBr6", "space_group": "C2", "property": "band gap", "method": {"name": "HSE06, without phonons or spin–orbit coupling, but for the values that name the coupling", "program": "dft", "known_error": "In our tests on 44 magnetic insulators of 3d metals, HSE06 missed the measured gap, mostly an edge of absorption, by 0.7 eV on average, and was usually too wide."}, "notes": ["The least direct gap is taken within one spin.", "HSE06's band edges were sought on its k-mesh, at points where the ground state's bands lie at or near their edges, and where its own levels pointed to a narrower gap. So a place that symmetry doesn't fix is usually taken from those bands, and is only rough.", "HSE06 can hold up moments and open a false gap in a compound that is really a metal, as many with one d electron or a mixed valence are.", "That is with the moments along c, and is only an estimate, since a magnet's band edges may be other states in the two methods.", "Coordinates of k are in the reciprocal axes of the conventional cell.", "The remaining notes are on the crystal's structure and ground state.", "r²SCAN+U+rVV10 can choose the wrong magnetic order, or give one to a crystal that really has none.", "With a U, an order of the d orbitals can distort a crystal far more than it really does."], "caution": "The crystal's structure or ground state is in some doubt; see the notes after the results.", "structure": {"cell": {"a": 7.213, "b": 12.746, "c": 7.717, "beta": 90.41}, "sites": [["Cs", "2a", 0, 0, 0], ["Pb", "2b", 0, 0.3361, 0.5], ["V", "2b", 0, 0.6668, 0.5], ["Br", "4c", 0.13, 0.524, 0.3003], ["Br", "4c", 0.1441, 0.8055, 0.302], ["Br", "4c", 0.2108, 0.171, 0.3059]], "relaxed_in": "r²SCAN+U+rVV10 (U = 1 eV on V)", "starting_structure": "a calculated one from the Alexandria database"}, "values": {"band_gap_eV": 2.19, "gap_type": "indirect, but nearly direct", "valence_top_at": "near k = (0.33, 1, 0.33)", "conduction_bottom_at": "near k = (0.33, 1, 0)", "least_direct_gap_eV": 2.21, "least_direct_gap_at": "near k = (0.33, 1, 0)", "band_gap_with_spin_orbit_eV": 2.16, "sizes_of_the_largest_moments_within_atomic_spheres_μB": {"V": 1.85}}, "ground_state": {"method": "r²SCAN+U+rVV10", "program": "dft", "energy_above_hull_meV_per_atom": 79, "band_gap_eV": 1.12, "band_gap_with_spin_orbit_eV": 1.1, "magnetic_order": "ferromagnetic", "kind_of_order_is_decided_in_this_method": false}, "notes_on_the_results": {"notes": ["At their nearest, the two edges' k-points lie 0.27 Å⁻¹ apart.", "Both edges belong to the majority spin.", "The gap with spin–orbit coupling is HSE06's, less the 0.03 eV that the coupling takes from the gap in r²SCAN+U+rVV10 on this structure.", "The remaining notes are on the crystal's structure and ground state.", "The crystal's relaxation began in space group P312 with 9 atoms in the primitive cell, and didn't keep that symmetry.", "The magnetic order is undecided, since the lowest states are too close to rank with confidence. The spins lie 7.2 Å or more apart and hardly couple, so they would be paramagnetic at all but the lowest temperatures."]}, "run_times": {"this_property": ["HSE06 single point with band energies (9 atoms, 3×3×3 k-mesh, bands at 9 k-points, spin-polarised): 72 s on 16 vCPUs (Intel Xeon)."]}}